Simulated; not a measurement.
{"formula": "Y3GeSe2", "space_group": "Immm", "property": "electric field gradients and quadrupole couplings", "method": {"name": "r²SCAN", "program": "dft", "known_error": "In our tests on 74 crystals, 83 quadrupole couplings of various elements lay typically 10% from the measured ones, and within 25% four times in five, though small ones can be far off."}, "notes": ["The gradients are for atoms at rest. Vzz is the tensor's principal value of largest size. A coupling is the size of eQVzz/h, for the isotope's tabulated quadrupole moment Q (Stone, IAEA, INDC(NDS)-0833, 2021). A site's number counts its element's sites in the structure's order."], "caution": "Some of these results are doubtful; see the notes after them.", "values": {"sites": {"Y1": {"Vzz_1e21_V_per_m2": -8.84, "asymmetry": 0.03}, "Y2": {"Vzz_1e21_V_per_m2": 3.45, "asymmetry": 0.3}, "Ge": {"Vzz_1e21_V_per_m2": 2.53, "asymmetry": 0.54, "Vzz_axis": "along b (towards a neighbouring Y)", "isotope": "73Ge", "quadrupole_coupling_size_MHz": 12.0, "highest_NQR_line_MHz": 1.95}, "Se": {"Vzz_1e21_V_per_m2": -1.97, "asymmetry": 0.4}}}, "structure": {"cell": {"a": 4.12, "b": 5.79, "c": 12.386}, "sites": [["Y", "2a", 0, 0, 0], ["Y", "4i", 0, 0, 0.3422], ["Ge", "2d", 0.5, 0, 0.5], ["Se", "4j", 0.5, 0, 0.169]], "relaxed_in": "r²SCAN", "starting_structure": "a calculated one, made by putting other elements into a structure from the Materials Project or the Crystallography Open Database and relaxing it with the learned potential PET-OMat"}, "ground_state": {"method": "r²SCAN", "program": "dft", "energy_above_hull_meV_per_atom": 0, "magnetic_order": "none"}, "notes_on_the_results": {"notes": ["By Löwdin's projections, Ge's p orbital along the axis of Vzz holds 1.14 electrons, and the two across it 1.16 each on average. These counts move charge from anions to cations, so they compare only between sites with like neighbours, and to about 0.03 electron. In our tests an imbalance of under 0.2 electron followed the gradient poorly.", "At Y1, Y2 and Se, a coarser mesh of k-points may change the gradient by up to a quarter, or by 0.04 × 10²¹ V/m² where it is small.", "The remaining notes are on the crystal's structure and ground state.", "Learned potentials relaxed some other structures of this formula and put them higher, and DFT didn't calculate them, so one may still be lower."]}, "run_times": {"this_property": ["r²SCAN single point with electric field gradients (6 atoms, 2,880 k-points): 12 s on 16 vCPUs (Intel Xeon).", "r²SCAN single point with electric field gradients (6 atoms, 1,296 k-points): 33 s on 4 vCPUs (AMD EPYC).", "r²SCAN single point (6 atoms, 576 k-points): 23 s on 4 vCPUs (Intel Xeon).", "Together these used 6.9 vCPU-minutes."]}}